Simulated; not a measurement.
{"title": "H• breaking the Si–Ge dimer bond of (*Ge)₂(*GeH)SiH, from the Si side, on Si₀.₅Ge₀.₅(100)-(2×1), with one H on each dimer atom, at site 4", "sort": "a radical's attack on a dimer bond", "process": "chemical etching, by neutral molecules or atoms in a vacuum, with no ions, light or solvent", "equation": "(*Ge)₂(*GeH)SiH + H(g) → (*Ge)₂SiH₂ + *GeH•", "notation": "A star marks an atom that is bound to the rest of the solid, a dot a dangling bond, and (g) one molecule or atom in the gas.", "surface": "Si₀.₅Ge₀.₅(100)-(2×1), with one H on each dimer atom.", "molecules": ["H, hydrogen atom"], "series": [{"series": "A radical breaks one of a surface atom's bonds (the etchant: H; the surface: Si₀.₅Ge₀.₅(100)-(2×1), with one H on each dimer atom; the site: 4; the atom's end groups: H; the atom's bonds to the solid: 3; the atom that the radical attacks: the reacting one; the kind of bond: one to the solid)", "what_changes": "the bond", "here": "to *GeH (a dimer bond)"}, {"series": "A radical breaks one of a surface atom's bonds (the etchant: H; the atom's end groups: H; the atom's bonds to the solid: 3; the atom that the radical attacks: the reacting one; the kind of bond: one to the solid)", "what_changes": "the surface and its site, and where an atom has unlike bonds the one that breaks", "here": "Si₀.₅Ge₀.₅(100)-(2×1), with one H on each dimer atom; site 4; (*Ge)₂(*GeH)SiH; bond to *GeH (a dimer bond)"}, {"series": "A radical breaks one of a surface atom's bonds (the etchant: H; the surface: Si₀.₅Ge₀.₅(100)-(2×1), with one H on each dimer atom; the site: 4; the atom's end groups at first: H; the atom that the radical attacks: the reacting one; the kind of bond: one to the solid; the earlier steps' gas: H₂)", "what_changes": "the number of earlier steps on that atom, and where an atom has unlike bonds the one that breaks", "here": "0, (*Ge)₂(*GeH)SiH, bond to *GeH (a dimer bond)"}], "method": {"slab": "The slab was cut from the bulk crystal, with 7 atomic layers and an H-capped back. The lowest 2 layers and their H are held. For this record DFT relaxed all but the 32 held atoms of the slab's 80 (Ge₂₈Si₂₈H₂₄), in a periodic cell of 11.07 by 11.07 Å at 90° (1.22 nm²) that is 25 Å high.", "dft": "Plane-wave PAW DFT, with a cutoff of 510 eV (around which the plane waves fade out), a 2×2 mesh of k-points shifted from Γ by 0.5 and 0.5 of a step, Gaussian smearing of 0.01 eV and a dipole correction. Each gas is one molecule in a box, at the same cutoff. Structures were converged on r²SCAN+rVV10's own forces, to 0.03 eV/Å unless a doubt says otherwise, by our optimiser, in which a learned potential only chooses the next point. Each energy is then a single point with a search for lower electronic states, magnetic ones included. The values in HSE06-D3(BJ), rev-vdW-DF2 and RPBE are such single points on r²SCAN+rVV10's structures, and not those methods' own minima or saddles. RPBE has no dispersion term, so can put a state that dispersion binds, as it does a large adsorbed molecule, far too high.", "search": "Paths were searched with the potential PET-MAD (PET-MAD-S 1.6, learned from r²SCAN without spin), with D3(BJ) added. From 1 choice of reacting atoms it relaxed 98 poses with the bonds half made, tried to climb from 6 of them to saddles, and drove the bonds from 10 other starts, and found 6 paths, repeats included. The lowest paths, if any, were then tried in DFT. A lower path, or another reaction altogether, may exist. Any barrier between the gas and the path's start wasn't searched for in DFT. Beside those counts, a second search from 25 new starts, with another learned potential, offered DFT no further path. Paths that begin after some other reaction were refused. That was so for 1 of the first search's tries, so another reaction may come first. The lowest product was also sought by a second search, from new starts. Products with no other broken bond were also sought from every side of the bond. The searches for paths gave DFT none of this step. In a further try DFT led the etchant to the bond along 5 open lines, which PET-MAD had helped to choose. On a line, one of the etchant's atoms was held near points 0.2 Å apart while the rest relaxed roughly, and was then let go. Saddles were sought freely from the humps of any line that ended as asked. Of 5 starts, 2 gave the step's new bonds with no other change, and 3 took the etchant to another atom or bond. The path that is given came from that try.", "clusters": "A value “on a cluster” is the slab's in HSE06-D3(BJ), plus the named method's less HSE06-D3(BJ)'s on H15Ge5Si4, which is cut from each structure around the reacting atoms, with H on its 12 cut bonds. A gas is its own cluster. Those runs are the DFT code's, all-electron and scalar-relativistic, with the functionals in x2c-TZVPPall with added diffuse functions, and with no counterpoise correction. Whatever the cluster leaves out, such as most of a molecule's binding by dispersion, stays the hybrid's. As a test of the cut, the change from r²SCAN+rVV10 to HSE06-D3(BJ) in the reaction energy differs by 0.02 eV between cluster and slab, or 1% of that value.", "zero_point_terms": "They are harmonic, from the vibrations of 9 atoms at and around the reacting bonds, with all the others held.", "warnings": "The optimiser's points go through the program's interface for dynamics, which can warn of a trajectory's energy whenever the search jumps to an unrelated structure. A real change of electronic state at a given structure shows against its single point, and is then listed as a doubt."}, "known_errors": ["For five abstractions of H from silanes and germane by H or Br atoms in the gas, whose measured activation energies are 0.03 to 0.22 eV, r²SCAN+rVV10 and HSE06-D3(BJ) gave no barrier, and CCSD(T) on r²SCAN+rVV10's paths was 67% too low, so all missed our mark. The highest step of one atom's removal didn't predict the measured activation energies of eight whole etches of Si and SiO₂, and missed our mark. Three of those, all by halogens or their atoms, had a stage for which no path to a stable product was found, and the other five were off by 0.8 eV on average (about 80%).", "In a random 44 steps with a whole barrier, a harder search from another seed moved that by a mean 0.04 eV (3%), and lowered no highest saddle by over 0.05 eV, but in two it found only a barrier 0.3 or 0.5 eV (5 or 48%) higher. Of eight with a partial or stray path, it lowered one by 1.05 eV (75% of those barriers' mean). Of 11 with no barrier, it gave a saddle in one. ", "Energies are electronic ones, extrapolated to no smearing, with no zero-point, thermal or entropy terms and no spin–orbit coupling. They hold for this slab and coverage, and the slab's size wasn't varied for this case."], "doubts": ["Semilocal DFT spreads an unpaired electron too widely, which usually lowers a radical's barriers, and can remove them.", "The alloy is one random arrangement, with each layer half Ge and every dimer Si–Ge, whereas Ge gathers at a real face."], "reacting_bonds": {"mechanism_searched": "The radical binds to the reacting Si atom, and the bond parts. An attack on the bond's other atom is another step.", "site_and_mechanism": "directly", "bonds_to_form": ["Si53–H81"], "bonds_to_break": ["Si53–Ge50"]}, "outcome": "No barrier was found along this path. DFT followed it to the reacted state. It starts 0.05 eV below the reactants apart, with the gas's nearest atom 2.4 Å from one of the surface's. The etchant was led in along one line, and was let go 1.9 Å from the atom at which it was aimed. From any point to a later one the energy rose by no more than 0.01 eV. A free etchant may well be drawn to another atom first.", "values": [{"quantity": "barrier from the path's start to its end", "definition": "No saddle was found, in r²SCAN+rVV10. The other methods didn't test that.", "eV": {"r²SCAN+rVV10": 0.0}}, {"quantity": "reaction energy", "definition": "The energy of the path's end less that of the reactants apart. It's negative where the step releases energy. The product is the minimum in which this path ends, and may not be the lowest.", "eV": {"r²SCAN+rVV10": -1.45, "HSE06-D3(BJ)": -1.38, "rev-vdW-DF2": -1.53, "RPBE": -1.28, "ωB97M-V on a cluster": -1.51}, "agreement": "The slab's 3 methods with dispersion agree on the sign, and span 0.15 eV, or 10% of r²SCAN+rVV10's value. RPBE, without dispersion, has the same sign as r²SCAN+rVV10.", "zero_point_term_to_add_eV": {"r²SCAN+rVV10": 0.18}}], "notes": ["A separate search over sites and conformers found no product of this equation alone that lies more than 0.05 eV below this path's."], "states": {"about": "All of these are r²SCAN+rVV10's, unless a key names another method. An atom's number is its place in the cell, and a bonded neighbour is any atom within about 1.3 times the sum of the covalent radii, which at a saddle can be a mere contact. Energies count from the surface before the step, with any arriving gas far away. Stiff vibrations are the harmonic ones above 1300 cm⁻¹, of the atoms around the reacting bonds alone. Bader's charges are left out where their basins were doubtful, and on a slab with covalent bonds between like atoms, where their signs can mislead. Löwdin's are on another scale, and are too positive by the electrons that their orbitals miss, as their mean shows. Atoms' moments are Hirshfeld's. A slab's gap and edges are those of the whole thin slab at its k-points, surface states and underside included, so they aren't the material's own. Those points omit Γ, so they can overstate even the slab's gap, and serve only to compare states. The dipole is the whole cell's, and is positive where its positive end is on top.", "in_order": [{"state": "the surface before the step", "is": "a minimum", "lengths_Å": {"Si53–Ge50": 2.44}, "stiff_vibrations_per_cm": [2062, 2161], "bonded_neighbours_Å": {"Ge50": "H74 1.54, Si47 2.40, Si42 2.41, Si53 2.44", "Si53": "H77 1.49, Ge46 2.38, Ge45 2.39, Ge50 2.44"}, "loewdin_charges_e": {"Ge50": 0.02, "Si53": 0.23, "mean of all atoms": 0.03}, "gap_eV": {"r²SCAN+rVV10": 1.68, "HSE06-D3(BJ)": 2.07}, "band_edges_from_the_vacuum_eV": {"r²SCAN+rVV10": {"highest_filled": -5.06, "lowest_empty": -3.38}, "HSE06-D3(BJ)": {"highest_filled": -5.27, "lowest_empty": -3.2}}, "dipole_e_Å": 0.01}, {"state": "the arriving gas", "is": "an atom of H", "bonded_neighbours_Å": {"H81": "none"}, "loewdin_charges_e": {"H81": 0.0, "mean of all atoms": 0.0}, "moments_muB": {"molecule": 1.0, "H81": 1.0}}, {"state": "the path's start", "is": "no minimum, but the outer end of the line along which the etchant was led", "energy_eV": -0.05, "lengths_Å": {"Si53–H81": 3.77, "Si53–Ge50": 2.44}}, {"state": "the path's end", "is": "a minimum", "energy_eV": -1.45, "lengths_Å": {"Si53–H81": 1.49, "Si53–Ge50": 3.93}, "stiff_vibrations_per_cm": [2018, 2156, 2175], "bonded_neighbours_Å": {"Ge50": "H74 1.55, Si47 2.37, Si42 2.38", "Si53": "H77 1.49, H81 1.49, Ge46 2.38, Ge45 2.38", "H81": "Si53 1.49"}, "loewdin_charges_e": {"Ge50": 0.02, "Si53": 0.32, "H81": -0.07, "mean of all atoms": 0.03}, "moments_muB": {"cell": 1.0, "Ge50": 0.59}, "gap_eV": {"r²SCAN+rVV10": 1.13, "HSE06-D3(BJ)": 1.51}, "dipole_e_Å": 0.0}]}, "structures": {"about": "Positions in Å of the reacting groups and the atoms that hold them, with the vacuum along +z. The minima and saddles are r²SCAN+rVV10's. The slab is periodic in its plane, so two bonded atoms may be printed a cell apart.", "the path's start": "Si42 6.99 6.84 13.85; Ge45 9.63 4.24 13.85; Ge46 12.35 6.99 13.92; Si47 9.78 9.61 13.91; Ge50 8.80 7.78 15.12; Si53 10.53 6.05 15.13; H74 8.38 8.15 16.55; H77 10.87 5.66 16.53; H81 12.29 4.33 17.98", "the path's end": "Si42 6.95 6.86 13.85; Ge45 9.66 4.20 13.86; Ge46 12.38 6.96 13.94; Si47 9.76 9.66 13.91; Ge50 8.33 8.26 15.19; Si53 11.10 5.47 15.27; H74 7.46 9.09 16.16; H77 10.34 6.16 16.35; H81 12.04 4.52 15.92"}, "run_times": ["search for the step's paths with the learned potential PET-MAD and D3(BJ), 2 runs (81 atoms): 434 to 499 s each on 16 vCPUs (AMD EPYC).", "starts for a second search with the learned potential PET-MAD and D3(BJ), 2 runs (81 atoms): 118 to 180 s each on 8 vCPUs (AMD EPYC).", "searches for saddles and their ends with a learned potential, and not DFT, 2 runs (81 atoms): 7 to 27 s each on one shared H100.", "r²SCAN+rVV10 relaxation, with the learned potential PET-MAD choosing the steps, 6 runs (80 to 81 atoms): 45 to 654 s each on 16 vCPUs (AMD EPYC, Intel Xeon).", "r²SCAN+rVV10 single point, with a search for lower electronic states, 10 runs (80 to 81 atoms): 102 to 516 s each on 16 vCPUs (AMD EPYC, Intel Xeon).", "r²SCAN+rVV10 relaxation of a molecule in the DFT code, with the learned potential PET-MAD choosing the steps (1 atoms): 36 s on 8 vCPUs (AMD EPYC).", "r²SCAN+rVV10 single point of a molecule in the DFT code, with a search for lower electronic states (1 atoms): 39 s on 8 vCPUs (AMD EPYC).", "r²SCAN+rVV10 search for saddles and their ends in the DFT code, with the learned potential PET-MAD choosing the steps, 2 runs (81 atoms): 936 to 2,079 s each on 16 vCPUs (AMD EPYC, Intel Xeon).", "search for the lowest product with the learned potential PET-MAD and D3(BJ) (81 atoms): 156 s on 16 vCPUs (AMD EPYC).", "rev-vdW-DF2 single point of a molecule in the DFT code, with a search for lower electronic states (1 atoms): 11 s on 8 vCPUs (AMD EPYC).", "RPBE single point of a molecule in the DFT code, with a search for lower electronic states (1 atoms): 8 s on 8 vCPUs (AMD EPYC).", "HSE06-D3(BJ) single point of a molecule in the DFT code, with a search for lower electronic states (1 atoms): 8 s on 8 vCPUs (AMD EPYC).", "rev-vdW-DF2 single point, with a search for lower electronic states, 4 runs (80 to 81 atoms): 64 to 220 s each on 16 vCPUs (AMD EPYC, AMD EPYC 9755).", "RPBE single point, with a search for lower electronic states, 4 runs (80 to 81 atoms): 57 to 181 s each on 16 vCPUs (AMD EPYC, AMD EPYC 9755).", "HSE06-D3(BJ) single point, with a search for lower electronic states (80 atoms): 19 s on one H200.", "HSE06-D3(BJ) single point, with a search for lower electronic states, 3 runs (81 atoms): 402 to 1,531 s each on 16 vCPUs (AMD EPYC, AMD EPYC 9755, Intel Xeon).", "r²SCAN+rVV10 force constants by finite differences in the DFT code, 5 runs (80 to 81 atoms): 298 to 2,201 s each on 16 vCPUs (AMD EPYC, AMD EPYC 9755).", "r²SCAN+rVV10 force constants by finite differences in the DFT code (1 atoms): 29 s on 8 vCPUs (AMD EPYC).", "single points of a molecule or a capped cluster in HSE06-D3(BJ), ωB97M-V, r²SCAN+rVV10, in a triple-zeta basis, in the DFT code, 5 runs (1 to 26 atoms): 4 to 232 s each on 8 vCPUs (AMD EPYC, AMD EPYC 9755, Intel Xeon).", "CCSD(T) of a molecule or a capped cluster in a triple-zeta basis, with MP2 in a quadruple-zeta one, in the DFT code, 2 runs (25 to 26 atoms): 359 to 1,653 s each on 32 vCPUs (AMD EPYC 9755, Intel Xeon).", "CCSD(T) of a molecule or a capped cluster in a triple-zeta basis, with MP2 in a quadruple-zeta one, in the DFT code (1 atoms): 3 s on 8 vCPUs (AMD EPYC).", "search for open lines to the bond with the learned potential PET-MAD and D3(BJ) (81 atoms): 161 s on 16 vCPUs (Intel Xeon).", "r²SCAN+rVV10 search for a direct attack in the DFT code, with the learned potential PET-MAD choosing the steps, 5 runs (81 atoms): 503 to 1,918 s each on 16 vCPUs (AMD EPYC, Intel Xeon).", "first guesses at the step's saddles with the learned potential PET-MAD and D3(BJ) (81 atoms): 157 s on 16 vCPUs (AMD EPYC).", "relaxations with a learned potential, and not DFT (81 atoms): 18 s on one shared H100.", "checks of the proposed structures with the learned potential PET-MAD and D3(BJ) (81 atoms): 23 s on 8 vCPUs (AMD EPYC).", "search for an intact product with the learned potential PET-MAD and D3(BJ) (81 atoms): 445 s on 16 vCPUs (AMD EPYC)."]}